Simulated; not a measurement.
{"material": "amorphous SiO₂/largely crystalline HfO₂ with an oxide layer of 75% Tb and 25% Pr", "family": "dipole layers between amorphous silica and largely crystalline hafnia", "design": {"dopant": "Pr", "codopant": "Tb", "share": 75}, "added_cations_1e14_per_cm2": {"Pr": 1.81, "Tb": 5.44}, "method": "Learned potentials made this structure. NEP89 quenched the two films, and PET-MAD relaxed them, and then, with every mass set to 25 u, melted the middle of the stack at 5000 K, held it at 3200 K for 4.5 ps, cooled it to 1400 K in 9 ps and then to 100 K, and relaxed it. r²SCAN in our DFT code at 500 eV (PAW, Γ point, dipole correction) then relaxed it for up to 12 steps, towards 0.12 eV/Å. Atoms tagged 0 stayed where the potentials put them, and those tagged 2 moved as one body. The undoped stacks' and crystalline oxides' values were calculated beforehand in our DFT code, with the same PAW files. A threshold shift is the vacuum step of a blank, which is the same stack with a layer of HfO₂, less this stack's. The learned potential is poor for open 4f shells, so it melted La in place of Pr, and only the DFT relaxation tells the two apart. There Pr is trivalent, with its 4f electrons held in the core, so their levels are left out of the gap. The learned potential is poor for open 4f shells, so it melted Y in place of Tb, and only the DFT relaxation tells the two apart. There Tb is trivalent, with its 4f electrons held in the core, so their levels are left out of the gap.", "check_against_measurements": "This method missed its check: for six elements, differences between mean shifts were 0.32 V off, where 0.25 was allowed and predicting no change gives 0.44. That supports a large change's direction, and not its size. The other quantities are unchecked. No measured shift was compared for Pr. No measured shift was compared for Tb.", "limits": "There is no silicon channel, gate metal or fixed charge, and the layer was put at the interface by hand. The potentials have no explicit long-range electrostatics. PET-MAD's energies favour large dipoles more than r²SCAN's do, so it probably exaggerates differences between layers. The slab's free faces can set its gap. The melt's height is fixed by an assumed volume for each oxide, which the added thickness mostly repeats.", "note": "This is one small glass. Its step scatters from glass to glass by 0.6 to 1.2 V, depending on the layer, so only the mean of many is a prediction. A state's shares are as our DFT code divides it among the atoms, and another division would give other shares.", "caution": "Some of these results are doubtful; see the notes after them.", "zero_of_the_shifts": "The blank only adds HfO₂ to HfO₂, which should shift nothing, yet its vacuum step lies 0.26 ± 0.05 V from that of the stack with no layer, for an unknown cause. So the zero of these shifts is unsure by about that much, and those from the blank were mostly more negative than the measured ones.", "threshold_shift_of_all_cells_V": {"mean": -0.464, "standard_error": 0.074, "cells": 128, "mean_from_the_stack_with_no_layer": -0.199}, "r2SCAN": {"vacuum_step_hafnia_less_silica_eV": -0.998, "slab_gap_eV": 4.21, "highest_filled_state_shares": {"O": 0.95, "Si": 0.0, "Hf": 0.04, "Tb": 0.0, "Pr": 0.01}, "lowest_empty_state_shares": {"O": 0.41, "Si": 0.0, "Hf": 0.59, "Tb": 0.0, "Pr": 0.0}, "threshold_shift_V": -0.863, "largest_force_left_eV_per_angstrom": 4.471, "dopants": {"Pr": {"effective_coordination_number": 5.05, "oxygen_bond_angstrom": 2.385, "share_of_its_oxygens_on_Si": 0.5, "share_of_its_oxygens_on_Hf": 0.7}, "Tb": {"effective_coordination_number": 5.26, "oxygen_bond_angstrom": 2.253, "share_of_its_oxygens_on_Si": 0.48, "share_of_its_oxygens_on_Hf": 0.52}}, "Si_O_Si_bridges": 41, "oxygens_on_one_Si": 15, "O_O_bonds": 0}, "structure_from_the_learned_potentials": {"cell_angstrom": [10.5, 10.5, 29.0], "elements": "O O O O Si O Si O O O O O Si O O Si Si Si O Si Si O O O Si O Si O O Si O O O Si O O O O O Si Si O O Si O O O O O Si Si O O O O O O Si Si O Si O O O Si Si O O Si O O Si O Hf Hf O O O O O O O O O O O O Hf O O Hf Hf O O O Hf Hf O O Hf O Hf Hf O Hf Hf Hf Hf O O Hf O Hf O O O O O O O O O O Hf O O O O Hf Hf Hf Hf O O O O Hf O Hf O O Hf O O O O Tb O O Pr O O O O Tb Tb Tb O Pr O O Tb Tb O", "tags": "01001111001000010100011011110001001000001110110010001011111100011010110121211222221112211222122211121112112111222212111121112122211212222221211111111111111111111111", "positions_angstrom": [[7.958, 3.794, 7.592], [6.228, 8.628, 9.964], [5.118, 6.359, 5.291], [9.864, 5.05, 6.041], [2.952, 9.552, 9.567], [0.883, 2.726, 9.705], [2.885, 4.468, 11.069], [6.44, 6.729, 12.488], [9.252, 0.925, 7.743], [0.346, 1.408, 5.61], [3.89, 3.473, 11.838], [6.62, 9.999, 7.605], [1.799, 3.466, 8.554], [5.679, 4.941, 7.38], [5.818, 0.955, 5.432], [10.472, 7.737, 12.189], [1.825, 1.175, 6.287], [7.054, 9.522, 11.049], [1.164, 7.209, 6.498], [4.845, 2.131, 5.983], [5.746, 4.946, 5.748], [6.562, 3.525, 9.679], [6.451, 2.734, 12.164], [1.703, 10.051, 6.293], [0.978, 1.295, 10.458], [8.02, 8.427, 11.8], [7.865, 6.622, 11.663], [8.969, 2.826, 11.085], [5.318, 7.782, 7.621], [0.31, 5.913, 7.072], [3.46, 8.271, 5.946], [1.384, 4.566, 11.612], [8.858, 8.914, 8.772], [5.643, 9.071, 8.554], [6.096, 10.045, 12.235], [2.117, 8.838, 8.372], [7.311, 4.863, 5.283], [4.976, 3.59, 5.231], [1.847, 2.175, 7.575], [2.095, 8.552, 6.773], [9.344, 7.486, 9.362], [10.222, 8.86, 13.298], [7.76, 0.227, 10.171], [9.296, 1.217, 6.113], [9.413, 6.434, 12.416], [3.014, 4.083, 9.462], [4.357, 10.012, 8.872], [9.771, 6.56, 8.098], [8.155, 6.61, 10.044], [6.4, 3.652, 8.064], [5.002, 7.804, 6.021], [8.697, 2.614, 5.537], [10.431, 7.86, 10.533], [8.28, 0.032, 5.564], [10.312, 0.293, 10.009], [1.047, 1.643, 12.047], [3.623, 5.944, 11.46], [9.009, 0.011, 9.098], [9.068, 6.459, 15.998], [3.17, 8.516, 10.798], [6.719, 10.214, 5.968], [3.318, 1.574, 5.71], [5.481, 2.404, 7.493], [2.612, 10.418, 13.509], [1.562, 1.198, 13.562], [8.514, 4.124, 6.095], [2.356, 0.448, 10.15], [6.064, 8.851, 5.343], [7.464, 3.335, 11.042], [10.045, 7.86, 16.164], [1.253, 4.799, 7.805], [3.023, 7.411, 11.99], [6.252, 2.469, 21.945], [9.169, 9.277, 19.598], [7.717, 2.467, 23.338], [7.955, 4.36, 19.718], [5.083, 3.897, 20.095], [0.999, 5.969, 21.948], [1.0, 9.474, 21.945], [1.002, 2.472, 21.955], [8.975, 9.482, 21.747], [3.764, 7.723, 23.704], [4.919, 1.293, 15.088], [0.01, 4.547, 20.167], [4.683, 2.616, 17.676], [6.57, 4.215, 23.767], [3.727, 9.484, 21.749], [1.284, 7.971, 17.416], [0.22, 0.952, 14.377], [3.762, 4.221, 23.715], [5.14, 7.718, 22.238], [7.722, 5.966, 23.337], [7.828, 7.531, 19.809], [1.325, 7.722, 23.757], [8.978, 2.47, 21.756], [5.134, 0.72, 22.237], [3.721, 2.479, 19.536], [2.003, 2.172, 16.694], [7.648, 9.486, 18.289], [10.384, 0.722, 22.24], [5.04, 7.974, 20.144], [6.241, 7.931, 18.611], [3.728, 9.599, 19.596], [6.575, 7.717, 23.763], [1.819, 5.856, 19.874], [9.002, 2.585, 19.536], [7.722, 9.471, 23.334], [3.691, 2.826, 15.783], [0.337, 9.39, 18.475], [10.427, 2.649, 18.181], [2.472, 5.969, 23.334], [6.249, 9.469, 21.948], [2.47, 2.471, 23.342], [9.009, 4.221, 23.711], [4.955, 9.465, 18.031], [1.318, 0.719, 23.766], [2.926, 4.659, 16.334], [2.532, 4.166, 19.29], [9.761, 0.712, 20.031], [9.633, 0.424, 16.761], [9.009, 0.719, 23.712], [5.626, 6.226, 17.694], [4.84, 0.759, 20.136], [9.115, 5.982, 19.502], [6.566, 0.72, 23.763], [8.565, 6.046, 17.53], [3.76, 0.722, 23.711], [1.321, 4.223, 23.769], [10.387, 7.722, 22.235], [0.852, 0.824, 17.697], [9.748, 9.821, 15.119], [10.386, 4.219, 22.243], [2.534, 7.724, 19.081], [8.976, 5.972, 21.751], [9.014, 7.723, 23.704], [3.729, 5.967, 21.751], [2.471, 9.474, 23.332], [3.727, 2.474, 21.756], [5.134, 4.216, 22.242], [7.687, 4.842, 11.768], [6.251, 5.965, 21.952], [3.219, 9.064, 14.967], [4.998, 4.353, 14.765], [1.817, 9.796, 16.37], [10.367, 7.548, 20.172], [3.814, 7.815, 13.343], [6.271, 4.142, 18.393], [7.815, 10.009, 14.942], [0.725, 6.065, 18.153], [6.58, 0.541, 16.878], [2.448, 0.712, 19.135], [7.508, 2.2, 18.297], [2.536, 2.408, 14.061], [7.799, 6.919, 15.109], [6.682, 8.427, 13.952], [0.897, 4.194, 16.912], [10.029, 4.171, 12.393], [5.068, 8.609, 15.447], [4.655, 1.331, 12.754], [9.988, 5.204, 15.457], [1.487, 7.208, 12.427], [4.393, 6.169, 15.912], [5.486, 4.749, 12.718], [2.574, 7.413, 15.909]]}, "structure_after_r2SCAN": {"cell_angstrom": [10.5, 10.5, 29.0], "elements": "O O O O Si O Si O O O O O Si O O Si Si Si O Si Si O O O Si O Si O O Si O O O Si O O O O O Si Si O O Si O O O O O Si Si O O O O O O Si Si O Si O O O Si Si O O Si O O Si O Hf Hf O O O O O O O O O O O O Hf O O Hf Hf O O O Hf Hf O O Hf O Hf Hf O Hf Hf Hf Hf O O Hf O Hf O O O O O O O O O O Hf O O O O Hf Hf Hf Hf O O O O Hf O Hf O O Hf O O O O Tb O O Pr O O O O Tb Tb Tb O Pr O O Tb Tb O", "tags": "01001111001000010100011011110001001000001110110010001011111100011010110121211222221112211222122211121112112111222212111121112122211212222221211111111111111111111111", "positions_angstrom": [[7.958, 3.794, 7.592], [6.258, 8.623, 9.92], [5.118, 6.359, 5.291], [9.864, 5.05, 6.041], [2.95, 9.567, 9.553], [0.836, 2.733, 9.672], [2.791, 4.554, 11.063], [6.161, 6.844, 12.032], [9.252, 0.925, 7.743], [0.346, 1.408, 5.61], [3.811, 3.559, 11.811], [6.62, 9.999, 7.605], [1.799, 3.466, 8.554], [5.679, 4.941, 7.38], [5.818, 0.955, 5.432], [10.458, 7.836, 12.073], [1.825, 1.175, 6.287], [6.962, 9.636, 10.974], [1.164, 7.209, 6.498], [4.845, 2.131, 5.983], [5.746, 4.946, 5.748], [6.57, 3.554, 9.685], [6.356, 2.819, 12.178], [1.703, 10.051, 6.293], [0.952, 1.274, 10.35], [7.883, 8.559, 11.793], [7.754, 6.742, 11.575], [8.912, 2.891, 11.217], [5.318, 7.782, 7.621], [0.31, 5.913, 7.072], [3.46, 8.271, 5.946], [1.288, 4.629, 11.56], [8.858, 8.914, 8.772], [5.643, 9.071, 8.554], [5.834, 10.178, 11.982], [2.117, 8.838, 8.372], [7.311, 4.863, 5.283], [4.976, 3.59, 5.231], [1.847, 2.175, 7.575], [2.095, 8.552, 6.773], [9.354, 7.494, 9.33], [10.166, 9.136, 12.934], [7.726, 0.297, 10.1], [9.296, 1.217, 6.113], [9.324, 6.627, 12.339], [2.981, 4.116, 9.468], [4.357, 10.012, 8.872], [9.771, 6.56, 8.098], [8.137, 6.67, 9.993], [6.4, 3.652, 8.064], [5.002, 7.804, 6.021], [8.697, 2.614, 5.537], [10.502, 7.851, 10.434], [8.28, 0.032, 5.564], [10.306, 0.248, 9.943], [1.034, 1.45, 11.927], [3.507, 6.029, 11.484], [8.982, 0.005, 9.069], [8.663, 6.46, 15.434], [3.109, 8.613, 10.858], [6.719, 10.214, 5.968], [3.318, 1.574, 5.71], [5.481, 2.404, 7.493], [2.477, 10.409, 13.682], [1.391, 1.135, 13.476], [8.514, 4.124, 6.095], [2.365, 0.51, 9.998], [6.064, 8.851, 5.343], [7.428, 3.392, 11.095], [9.56, 7.913, 15.605], [1.253, 4.799, 7.805], [2.976, 7.514, 12.062], [5.468, 2.787, 21.384], [8.347, 9.583, 19.064], [6.933, 2.785, 22.777], [7.244, 4.692, 19.264], [4.294, 4.217, 19.591], [0.215, 6.287, 21.387], [0.215, 9.792, 21.384], [0.218, 2.79, 21.394], [8.191, 9.8, 21.186], [2.979, 8.041, 23.143], [4.492, 1.215, 14.919], [-0.721, 4.778, 19.6], [4.148, 2.849, 17.335], [5.785, 4.533, 23.206], [2.942, 9.802, 21.187], [0.677, 8.232, 16.993], [-0.013, 1.054, 14.228], [2.977, 4.539, 23.154], [4.355, 8.036, 21.677], [6.937, 6.284, 22.776], [7.109, 7.795, 18.787], [0.54, 8.04, 23.196], [8.193, 2.788, 21.194], [4.349, 1.038, 21.676], [2.986, 2.769, 18.994], [1.569, 2.392, 16.545], [6.695, 10.065, 18.0], [9.599, 1.04, 21.679], [4.345, 8.459, 19.46], [5.385, 8.416, 17.791], [2.869, 9.961, 19.096], [5.79, 8.035, 23.202], [1.176, 6.179, 19.44], [8.387, 2.976, 19.014], [6.938, 9.789, 22.773], [3.269, 2.998, 15.512], [-0.477, 9.601, 17.944], [9.759, 2.865, 17.606], [1.687, 6.287, 22.773], [5.464, 9.787, 21.387], [1.686, 2.789, 22.781], [8.225, 4.539, 23.15], [3.77, 9.922, 17.247], [0.533, 1.037, 23.205], [2.387, 4.83, 15.72], [1.806, 4.503, 18.696], [9.062, 1.032, 19.455], [8.899, 0.598, 16.249], [8.224, 1.037, 23.151], [4.888, 6.492, 17.293], [4.056, 1.044, 19.583], [8.407, 6.265, 18.892], [5.782, 1.038, 23.202], [8.172, 5.968, 16.91], [2.975, 1.04, 23.15], [0.537, 4.541, 23.208], [9.602, 8.04, 21.674], [0.159, 1.066, 17.338], [9.357, 9.936, 14.634], [9.601, 4.537, 21.682], [1.771, 8.066, 18.769], [8.192, 6.29, 21.19], [8.229, 8.041, 23.143], [2.945, 6.285, 21.19], [1.686, 9.792, 22.771], [2.942, 2.792, 21.195], [4.349, 4.534, 21.681], [7.643, 4.941, 11.799], [5.466, 6.283, 21.391], [3.288, 9.622, 15.488], [4.782, 4.335, 14.699], [1.273, 10.11, 16.242], [9.536, 7.851, 19.646], [3.792, 7.902, 13.423], [5.586, 4.476, 17.902], [7.478, 10.107, 14.336], [0.146, 6.391, 17.714], [6.6, 0.969, 16.18], [1.563, 1.04, 18.884], [6.994, 2.667, 17.678], [2.262, 2.468, 13.834], [7.413, 6.823, 14.499], [6.223, 8.443, 13.613], [0.47, 4.411, 16.673], [9.922, 4.385, 12.491], [5.198, 8.555, 15.676], [4.402, 1.427, 12.565], [9.612, 5.21, 14.909], [1.434, 7.29, 12.483], [3.898, 6.343, 15.403], [5.441, 4.828, 12.669], [2.358, 7.865, 15.855]]}, "notes_on_the_results": {"known_limit": "Where our DFT code holds a lanthanide's 4f shell in the core, it uses pslibrary's PAW files with an added f projector. That projector was set by agreement with VASP, so a repeat in VASP isn't wholly independent. "}, "run_times": ["melt and quench of 2 cells with the learned potential PET-MAD, 64 runs (164 atoms): 2,642 to 5,636 s each on 4 vCPUs (AMD EPYC, Intel Xeon).", "r²SCAN relaxation in our DFT code, 128 runs (164 atoms): 145 to 1,518 s each on 16 vCPUs (AMD EPYC, Intel Xeon).", "HSE06 single point in our DFT code, 4 runs (164 atoms): 459 to 726 s each on 16 vCPUs (AMD EPYC)."]}